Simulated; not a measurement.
{"formula": "C2HCsN8", "space_group": "Pc", "property": "band gap", "method": {"name": "HSE06, without phonons or spin–orbit coupling, but for the values that name the coupling", "program": "dft", "known_error": "In our tests on crystals other than halides to which it gave 4 to 6 eV, HSE06 missed 14 measured band gaps by 0.4 eV on average, nearly always too narrow, and 28 edges of absorption by as much, either way."}, "notes": ["Coordinates of k are in the reciprocal axes of the conventional cell."], "structure": {"cell": {"a": 4.585, "b": 8.644, "c": 16.222, "beta": 95.04}, "sites": [["Cs", "2a", 0, 0.019, 0], ["Cs", "2a", 0.213, 0.4645, 0.6121], ["C", "2a", 0.5132, 0.2861, 0.8329], ["C", "2a", 0.607, 0.2628, 0.3522], ["C", "2a", 0.6242, 0.2414, 0.2648], ["C", "2a", 0.7081, 0.2095, 0.7808], ["N", "2a", 0.0283, 0.061, 0.7407], ["N", "2a", 0.1999, 0.4306, 0.8743], ["N", "2a", 0.2941, 0.346, 0.9386], ["N", "2a", 0.3287, 0.3988, 0.8069], ["N", "2a", 0.4176, 0.1893, 0.3964], ["N", "2a", 0.4523, 0.1462, 0.2169], ["N", "2a", 0.4949, 0.2526, 0.9137], ["N", "2a", 0.4719, 0.2454, 0.4729], ["N", "2a", 0.5297, 0.1568, 0.1397], ["N", "2a", 0.685, 0.3481, 0.4747], ["N", "2a", 0.7429, 0.2563, 0.1411], ["N", "2a", 0.7277, 0.2436, 0.7008], ["N", "2a", 0.7742, 0.3614, 0.3991], ["N", "2a", 0.8076, 0.3119, 0.2181], ["N", "2a", 0.8922, 0.0966, 0.8072], ["N", "2a", 0.9314, 0.1478, 0.6772], ["H", "2a", 0.0329, 0.4832, 0.3789], ["H", "2a", 0.2811, 0.067, 0.2314]], "relaxed_in": "r²SCAN+rVV10", "starting_structure": "a calculated one from the Materials Cloud three-dimensional crystals database, as copied in the data set Massive Atomic Diversity"}, "values": {"band_gap_eV": 5.08, "gap_type": "direct", "valence_top_at": "zone-boundary point k = (0.5, 0, 0)", "conduction_bottom_at": "zone-boundary point k = (0.5, 0, 0)", "least_direct_gap_eV": 5.08, "band_gap_with_spin_orbit_eV": 5.08}, "ground_state": {"method": "r²SCAN+rVV10", "program": "dft", "energy_above_hull_meV_per_atom": 217, "band_gap_eV": 4.18, "magnetic_order": "none"}, "notes_on_the_results": {"notes": ["Spin–orbit coupling doesn't change the gap in r²SCAN on this structure, and so is taken not to change HSE06's."]}, "run_times": {"this_property": ["HSE06 single point with band energies (48 atoms, 18 k-points, bands at 6 k-points): 36 s on 32 vCPUs (AMD EPYC).", "r²SCAN single point, 2 runs (48 atoms): 9 s (16 k-points) and 28 s (72 k-points) on 16 vCPUs (AMD EPYC).", "r²SCAN single point with band energies, 2 runs (48 atoms, 16 k-points): 25 s (bands at 28 k-points) and 41 s (bands at 55 k-points) on 16 vCPUs (AMD EPYC).", "r²SCAN+SOC single point with band energies (48 atoms, 16 k-points, with a search for the band edges over many further k-points): 4.4 min on 16 vCPUs (AMD EPYC).", "Together these used 1.9 vCPU-hours.", "Of these, the runs added for a study of the band edges with spin–orbit coupling (methods run: r²SCAN, r²SCAN+SOC) used 98 vCPU-minutes.", "A calculation may also rest on runs that weren't added for it."]}}